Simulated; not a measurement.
{"formula": "AgCuO2", "space_group": "Pmmm", "property": "band gap", "method": {"name": "HSE06, without phonons or spin–orbit coupling", "program": "dft", "known_error": "In our tests HSE06 and r²SCAN disagreed on which magnets are half-metals, as on Co₂MnSi and Co₂FeSi, and we have no test of one spin's gap against measurement."}, "notes": ["HSE06 exaggerates a metal's splitting of the spins, and can make a half-metal of one that really has no such gap, or no moments.", "The calculation keeps the crystal's symmetry, so it could miss a gap that needs orbitals or charges to order, or atoms to pair.", "The remaining notes are on the crystal's structure and ground state.", "r²SCAN binds monovalent Cu in oxides too weakly against divalent Cu and the metal, by about 0.1 eV for each Cu atom in our test against measurement. So it makes Cu₂O unstable against CuO and Cu, though the real one is stable.", "Without a U, r²SCAN can turn an insulating oxide or halide with moments into a metal.", "r²SCAN can give a metal moments that are too large, or that the real one lacks, and can choose the wrong order."], "caution": "The crystal's structure or ground state is in some doubt; see the notes after the results.", "values": {"band_gap_eV": 0.0, "gap_of_one_spin_eV": 1.84, "sizes_of_the_largest_moments_within_atomic_spheres_μB": {"Cu": 0.52, "Ag": 0.27, "O": 0.14}}, "structure": {"cell": {"a": 2.807, "b": 3.357, "c": 5.418}, "sites": [["Ag", "1a", 0, 0, 0], ["Cu", "1h", 0.5, 0.5, 0.5], ["O", "2r", 0, 0.5, 0.2727]], "relaxed_in": "r²SCAN", "starting_structure": "a calculated one from the Alexandria database"}, "ground_state": {"method": "r²SCAN", "program": "dft", "energy_above_hull_meV_per_atom": 34, "band_gap_eV": 0.0, "magnetic_order": "ferromagnetic", "kind_of_order_is_decided_in_this_method": false}, "notes_on_the_results": {"notes": ["It is a half-metal in HSE06: the minority spin has a gap of 1.84 eV, with the Fermi level about 0.4 eV above the gap's lower edge.", "In r²SCAN it isn't a half-metal.", "The remaining notes are on the crystal's structure and ground state.", "The crystal lies 34 meV per atom above another structure of this formula, in space group P6_3/mmc.", "Another structure of this formula, a measured one (COD 1509290) in space group C2/m, lies 6 meV per atom below the crystal.", "The magnetic order is undecided, since the lowest states are too close to rank with confidence."]}, "run_times": {"this_property": ["HSE06 single point with band energies, 3 runs (4 atoms, 320 k-points, spin-polarised): from 20 s (bands at 9 k-points) to 41 s (bands at 1 k-point) on 16 vCPUs (AMD EPYC), summing to 85 s.", "PBEsol+U single point, 2 runs (4 atoms, 75 k-points, spin-polarised): 4 to 6 s each on 4 vCPUs (AMD EPYC).", "PBEsol+U search for the lowest filling of the orbitals (4 atoms, 75 k-points, spin-polarised, light settings): 6 s on 4 vCPUs (AMD EPYC).", "Together these used 24 vCPU-minutes."]}}